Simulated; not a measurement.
{"formula": "Ac3Mg2TcO9", "space_group": "P-3m1", "property": "magnetic ground state among collinear orders", "method": {"name": "r²SCAN", "program": "dft", "known_error": "On oxides and halides that come out as metals without a U in our tests, it told rightly whether a magnet has a net moment or is an antiferromagnet in 25 of 44, and gave moments to 32 of 38 that have no magnetic order."}, "notes": ["The moments are spins alone, and a site's is that within a sphere whose radius is about 0.4 of its atom's shortest bond. That holds only a third to three quarters of a 4d or 5d ion's spin.", "A label such as O2 counts that element's sites, in the structure's order.", "The values with spin–orbit coupling rest on a further run, with no atom moved and the spins started along c. All the others leave it out.", "The polarisation is averaged over about 0.1 eV.", "Without a U, r²SCAN can turn an insulating oxide or halide with moments into a metal.", "r²SCAN can give a metal moments that are too large, or that the real one lacks, and can choose the wrong order."], "caution": "Some of these results are doubtful; see the notes after them.", "values": {"magnetic_order": "ferromagnetic", "kind_of_order_is_decided_in_this_method": false, "net_moment_μB_per_formula_unit": 2.0, "magnetisation_T": 0.12, "site_moments_μB": {"Tc": 1.11, "O2": 0.04}, "spin_polarisation_at_fermi_level_percent": 100, "whole_band_gap_of_the_insulating_spin_eV": 1.95, "with_spin_orbit": {"sizes_of_spin_moments_μB": {"Tc": 1.11}, "net_spin_moment_μB_per_formula_unit": 2.0}, "without_it_on_the_same_k_points": {"sizes_of_spin_moments_μB": {"Tc": 1.11}, "net_spin_moment_μB_per_formula_unit": 2.0}, "list_of_orders": [{"order": "parallel spins", "energy_meV_per_magnetic_atom": 0}, {"order": "spins opposed in none of the Tc–Tc pairs at 5.65 Å and all at 6.94 Å", "energy_meV_per_magnetic_atom": 0.6}, {"order": "spins opposed in 1/3 of the Tc–Tc pairs at 5.65 Å and none at 6.94 Å", "energy_meV_per_magnetic_atom": 16.3}, {"order": "spins opposed in 2/3 of the Tc–Tc pairs at 5.65 Å and all at 6.94 Å", "energy_meV_per_magnetic_atom": 21}]}, "structure": {"cell": {"a": 5.646, "c": 6.941}, "sites": [["Mg", "2d", "1/3", "2/3", 0.1668], ["Ac", "1a", 0, 0, 0], ["Ac", "2d", "1/3", "2/3", 0.7004], ["Tc", "1b", 0, 0, 0.5], ["O", "3e", 0.5, 0, 0], ["O", "6i", 0.1613, 0.8387, 0.3359]], "relaxed_in": "r²SCAN", "starting_structure": "a calculated one from the Alexandria database"}, "ground_state": {"method": "r²SCAN", "program": "dft", "energy_above_hull_meV_per_atom": 0}, "notes_on_the_results": {"notes": ["By their coarse meshes of k-points, the list's energies can be several meV off.", "The magnetic order is undecided, since the lowest states are too close to rank with confidence. One of them has opposed spins and no net moment, and the values are for another.", "This is the lowest state found from eight collinear starts. The list's distances and energies, per Tc, are from rougher runs with fewer k-points, on the structure relaxed from parallel spins. With the full k-points, and relaxed only where that promised a gain, the best other state lies 3.9 meV per Tc higher. The list leaves out further states, from +22 up.", "The Tc ions lie on a symmetry axis and, by a rough count from the net moment, may have their d level partly filled. Uniform strains that split it led to no clearly lower state, but no run started from a Jahn–Teller distortion that alternates from ion to ion. So r²SCAN could have missed a gap that needs such a distortion, or an order of the orbitals or charges.", "The ground state's Fermi level lies about 0.6 eV above a gap of about 0.4 eV, with 2 electrons between them for every 15 atoms, and about 0.2 eV below a gap of about 0.7 eV, with 1 hole between them for every 15 atoms. It is a half-metal, with its gap in the minority spin."]}}